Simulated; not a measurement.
{"formula": "Na3RhPu3S8", "space_group": "R-3m", "property": "Bader charges", "method": {"name": "r²SCAN, with Bader's analysis of the density", "program": "our DFT code", "known_error": "In our tests on over 100 crystals, our DFT code's and VASP's mean charges of an element differed by 0.01 e in the median, and by about 0.3 e at most, in perchlorates, where our DFT code's match a calculation with all the electrons."}, "notes": ["Sites are numbered by element in the order of the structure's list, and are given only where an element's atoms differ by 0.05 e or more.", "A Bader charge is not an oxidation state: in a salt it's usually smaller, and in an alloy it also counts how the atoms share the space.", "Our own script averages the atoms' charges, and gives any maximum of the density on a bond between two like atoms of a non-metal or metalloid to those atoms.", "Electrons between the atoms, as in an electride, count as an atom's unless the density has a maximum there.", "The values leave out spin–orbit coupling.", "The remaining notes are on the crystal's structure and ground state.", "A partly filled 5f shell has several states in r²SCAN, and a calculation can end in one that is up to 0.1 eV per atom above the lowest, with another gap and another ranking of the magnetic orders.", "r²SCAN can give a metal moments that are too large, or that the real one lacks, and can choose the wrong order."], "caution": "The crystal's structure or ground state is in some doubt; see the notes after the results.", "structure": {"cell": {"a": 7.839, "c": 20}, "sites": [["Na", "9d", 0.5, 0, 0.5], ["Rh", "3a", 0, 0, 0], ["Pu", "9e", 0.5, 0, 0], ["S", "6c", 0, 0, 0.2551], ["S", "18h", 0.1498, 0.8502, 0.0694]], "relaxed_in": "r²SCAN", "starting_structure": "a calculated one from the Alexandria database"}, "values": {"mean_charges_e": {"Na": 0.86, "Rh": 0.65, "Pu": 1.86, "S": -1.1}, "charges_of_unlike_sites_e": {"S1": -1.29, "S2": -1.04}, "mean_basin_volumes_Å3": {"Na": 9.4, "Rh": 14.8, "Pu": 20.0, "S": 30.8}}, "ground_state": {"method": "r²SCAN", "program": "our DFT code", "energy_above_hull_meV_per_atom": 48, "magnetic_order": "ferromagnetic", "kind_of_order_is_decided_in_this_method": false}, "notes_on_the_results": {"notes": ["The remaining notes are on the crystal's structure and ground state.", "The ground state's moments on plutonium are the spins alone, without the orbital moments that spin–orbit coupling brings. The real moments on plutonium, and their order, may be quite different, or they may vanish.", "The magnetic order is undecided, since the lowest states are too close to rank with confidence.", "The ground state's Fermi level lies about 0.3 eV above a gap of about 0.3 eV, with 2 electrons between them for every 15 atoms, and less than 0.1 eV below a gap of about 0.4 eV, with 1 hole between them for every 15 atoms. r²SCAN puts the filled 5f levels of plutonium too high and the empty ones too low, which can close a gap, and then makes its magnetic order unreliable."]}, "run_times": {"this_property": ["Our DFT code, r²SCAN single point with Bader charges (15 atoms, 400 k-points, spin-polarised): 61 s on 16 vCPUs (Intel Xeon)."]}}